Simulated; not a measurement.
{"material": "monolayer PtS₂ on Hf(10-10)", "family": "contacts to monolayer semiconductors", "design": {"channel": "PtS2", "contact": "Hf", "face": "(10-10)"}, "system": "monolayer PtS₂ on Hf(10-10)", "channel": "PtS₂", "contact": "Hf", "contact_structure": "hcp", "contact_face": "(10-10)", "method": "One unstrained sheet on a slab of the contact, relaxed in r²SCAN+rVV10 by our DFT code, with 0.1 eV of Gaussian smearing, from a structure that the learned potential PET-MAD had chosen and relaxed. The free sheet's HSE06 band edges, with spin–orbit shifts from r²SCAN in VASP, are placed by the electrostatic potential at the sheet's innermost atoms. The values are the cells' weighted mean.", "check_against_measurements": {"summary": "Against published spectra of 18 monolayers on clean conductors (such as those of Bruix et al.), hole barriers were 0.20 eV off (root mean square, and 0.64 at worst), and the change from one channel to another 0.13 eV off, while three monolayer transistors' electron barriers (Xing et al. and Liu et al.) were 0.16 to 0.63 eV under the calculated ones. The change from one contact to another is much less sure: in those spectra it was 0.23 eV off, no better than predicting no change (0.20), and in devices, mostly of thicker flakes that were calculated as one sheet, it was 0.34 eV off against 0.42, a gain that rests on one laboratory's series, with only 5 of 14 large calculated changes measured at half their size or more. One more measured contact gave no result, as its relaxation didn't settle. A later comparison, with one spectrum each of MoSSe, WSSe, PtTe₂, phosphorene, arsenene and PbI₂ (such as that of Sakano et al.), was worse: their hole barriers were 0.38 eV off (0.73 for phosphorene), and a change of channel 0.41 eV, against 0.73 for predicting none. Beyond those, only the dichalcogenides of Mo and W, PtSe₂, InSe and GaSe were compared. The other properties, the metallic compounds and most of the other contacts weren't.", "properties": {"electron barrier": {"bar": "missed, with an error of 0.23 eV in a change of contact in spectra, against 0.20 for predicting no change, though it met the bar in devices and, over all the spectra, for a change of channel", "least_change_taken_as_resolved": "0.45 eV"}, "hole barrier": {"bar": "missed, with an error of 0.23 eV in a change of contact in spectra, against 0.20 for predicting no change, though it met the bar in devices and, over all the spectra, for a change of channel", "least_change_taken_as_resolved": "0.45 eV"}}, "failed": {"a barrier's change between two contacts, against spectra": "an error in a change of 0.23 eV, against a bar of 0.40 and 0.20 for predicting no change, though it beat that against devices"}}, "limits": "This is an ideal, clean and static contact to an undoped sheet, unlike a metal that is evaporated straight onto one. The free sheet's edges are moved rigidly, which leaves out the contact's screening of the gap and the mixing of their states. Barriers read from transistors can be far lower. Only pure Fe, Co and Ni have spin, and no charge density wave is looked for, though a contact's free top layer can relax into one. The sheet can shift one thin slab's work function by up to about 0.3 eV.", "caution": "Some of these results are doubtful; see the notes after them.", "definitions": "The electron barrier is the sheet's conduction edge less the Fermi level, and the hole barrier the Fermi level less its valence edge. The spacing is between the two facing planes of atoms. The work of separation parts the two without letting either relax.", "free_sheet": {"structure": "1T", "lattice_A": [3.523, 3.523], "ionisation_energy_eV": 6.964, "electron_affinity_eV": 4.313}, "values": {"electron_barrier_eV": 2.179, "hole_barrier_eV": 0.471, "work_function_of_slab_underside_eV": 3.969, "vacuum_level_change_on_adding_sheet_eV": 1.699, "rigid_work_of_separation_J_per_m2": 7.656, "spacing_between_outer_planes_A": 1.088}, "cells": [{"contact_thickness": "8 planes", "contact_strains": [0.0173, -0.0102], "area_A2": 129.0, "weight": 0.5, "values": {"electron_barrier_eV": 2.18, "hole_barrier_eV": 0.471, "work_function_of_slab_underside_eV": 3.949, "vacuum_level_change_on_adding_sheet_eV": 1.717, "rigid_work_of_separation_J_per_m2": 7.655, "spacing_between_outer_planes_A": 1.09}, "largest_force_eV_per_A": 0.077, "structure_from_learned_potential": {"cell_A": [[-10.57, 0.0, 0.0], [3.523, -12.205, 0.0], [0.0, 0.0, 28.488]], "symbols": ["Pt", "S", "S", "Pt", "S", "S", "Pt", "S", "S", "Pt", "S", "S", "Pt", "S", "S", "Pt", "S", "S", "Pt", "S", "S", "Pt", "S", "S", "Pt", "S", "S", "Pt", "S", "S", "Pt", "S", "S", "Pt", "S", "S", "Hf", "Hf", "Hf", "Hf", "Hf", "Hf", "Hf", "Hf", "Hf", "Hf", "Hf", "Hf", "Hf", "Hf", "Hf", "Hf", "Hf", "Hf", "Hf", "Hf", "Hf", "Hf", "Hf", "Hf", "Hf", "Hf", "Hf", "Hf", "Hf", "Hf", "Hf", "Hf", "Hf", "Hf", "Hf", "Hf", "Hf", "Hf", "Hf", "Hf", "Hf", "Hf", "Hf", "Hf", "Hf", "Hf", "Hf", "Hf", "Hf", "Hf", "Hf", "Hf", "Hf", "Hf", "Hf", "Hf", "Hf", "Hf", "Hf", "Hf", "Hf", "Hf", "Hf", "Hf"], "positions_A": [[-6.989, -13.614, 18.916], [-7.249, -12.054, 20.774], [-5.036, -13.288, 17.562], [-8.697, -10.341, 20.907], [-9.488, -8.302, 21.488], [-6.44, -10.227, 17.68], [-10.61, -7.734, 19.503], [-10.965, -5.437, 20.026], [-8.496, -7.442, 18.421], [-3.916, -13.696, 19.677], [-3.86, -11.495, 20.771], [-2.092, -12.499, 18.456], [-5.778, -10.349, 20.854], [-5.03, -8.295, 21.337], [-3.589, -9.446, 17.954], [-7.24, -7.934, 21.246], [-7.32, -5.66, 21.098], [-4.974, -6.468, 17.564], [-8.915, -5.027, 18.943], [-9.106, -3.007, 20.061], [-7.35, -4.473, 17.274], [-0.116, -13.361, 19.397], [-0.106, -11.46, 20.722], [1.129, -12.982, 16.964], [-1.91, -10.406, 19.556], [-1.95, -8.37, 20.576], [0.187, -9.975, 17.061], [-3.713, -7.435, 19.339], [-3.673, -5.557, 20.73], [-0.774, -7.0, 17.056], [-5.572, -4.326, 20.934], [-6.233, -2.314, 21.46], [-4.395, -3.237, 18.504], [-2.381, -4.441, 19.171], [-1.748, -2.214, 20.106], [-1.418, -3.842, 17.05], [-4.721, -1.553, 16.453], [-0.116, -0.053, 16.506], [-3.829, -4.516, 16.463], [0.934, -3.185, 16.702], [-3.062, -7.6, 16.355], [1.59, -6.183, 16.278], [-2.11, -10.736, 16.436], [2.428, -9.067, 16.461], [0.666, -11.462, 15.058], [-5.067, -9.878, 15.51], [-1.935, -2.33, 15.081], [-7.736, -0.665, 15.198], [-1.11, -5.367, 15.094], [-6.832, -3.63, 15.065], [-0.269, -8.449, 15.064], [-6.003, -6.789, 15.27], [-1.762, -12.205, 13.556], [3.083, -10.679, 13.556], [-4.404, -3.051, 13.556], [0.44, -1.526, 13.556], [-3.523, -6.102, 13.556], [1.321, -4.577, 13.556], [-2.642, -9.154, 13.556], [2.202, -7.628, 13.556], [0.22, -9.917, 12.45], [-5.505, -8.391, 12.45], [-2.422, -0.763, 12.45], [-4.624, -11.442, 12.45], [-1.541, -3.814, 12.45], [-7.267, -2.288, 12.45], [-0.661, -6.865, 12.45], [-6.386, -5.34, 12.45], [-2.202, -10.679, 10.697], [2.642, -9.154, 10.697], [-4.844, -1.526, 10.697], [3.523, -12.205, 10.697], [-3.964, -4.577, 10.697], [0.881, -3.051, 10.697], [-3.083, -7.628, 10.697], [1.762, -6.102, 10.697], [-0.22, -8.391, 9.662], [-5.946, -6.865, 9.662], [0.661, -11.442, 9.662], [-5.065, -9.917, 9.662], [-1.982, -2.288, 9.662], [-7.707, -0.763, 9.662], [-1.101, -5.34, 9.662], [-6.826, -3.814, 9.662], [-2.642, -9.154, 7.935], [2.202, -7.628, 7.935], [-1.762, -12.205, 7.935], [3.083, -10.679, 7.935], [-4.404, -3.051, 7.935], [0.44, -1.526, 7.935], [-3.523, -6.102, 7.935], [1.321, -4.577, 7.935], [-0.661, -6.865, 7.0], [-6.386, -5.34, 7.0], [0.22, -9.917, 7.0], [-5.505, -8.391, 7.0], [-2.422, -0.763, 7.0], [-4.624, -11.442, 7.0], [-1.541, -3.814, 7.0], [-7.267, -2.288, 7.0]]}, "structure_after_dft": {"cell_A": [[-10.57, 0.0, 0.0], [3.523, -12.205, 0.0], [0.0, 0.0, 28.488]], "symbols": ["Pt", "S", "S", "Pt", "S", "S", "Pt", "S", "S", "Pt", "S", "S", "Pt", "S", "S", "Pt", "S", "S", "Pt", "S", "S", "Pt", "S", "S", "Pt", "S", "S", "Pt", "S", "S", "Pt", "S", "S", "Pt", "S", "S", "Hf", "Hf", "Hf", "Hf", "Hf", "Hf", "Hf", "Hf", "Hf", "Hf", "Hf", "Hf", "Hf", "Hf", "Hf", "Hf", "Hf", "Hf", "Hf", "Hf", "Hf", "Hf", "Hf", "Hf", "Hf", "Hf", "Hf", "Hf", "Hf", "Hf", "Hf", "Hf", "Hf", "Hf", "Hf", "Hf", "Hf", "Hf", "Hf", "Hf", "Hf", "Hf", "Hf", "Hf", "Hf", "Hf", "Hf", "Hf", "Hf", "Hf", "Hf", "Hf", "Hf", "Hf", "Hf", "Hf", "Hf", "Hf", "Hf", "Hf", "Hf", "Hf", "Hf", "Hf"], "positions_A": [[-7.308, -13.487, 19.45], [-7.581, -11.8, 20.911], [-4.939, -13.19, 17.382], [-9.109, -10.14, 20.784], [-9.414, -8.223, 21.916], [-6.405, -10.164, 17.785], [-10.575, -7.907, 19.94], [-11.045, -5.63, 19.987], [-8.543, -7.596, 18.475], [-4.593, -13.421, 19.721], [-4.143, -11.403, 20.747], [-2.121, -12.375, 18.241], [-6.035, -10.175, 20.748], [-5.134, -8.155, 21.089], [-3.56, -9.379, 17.819], [-7.339, -7.726, 21.294], [-7.469, -5.454, 21.201], [-5.036, -6.427, 17.485], [-8.975, -5.259, 18.936], [-9.453, -3.102, 19.497], [-7.42, -4.453, 17.273], [-0.347, -13.405, 19.363], [-0.376, -11.463, 20.666], [1.083, -12.976, 17.005], [-2.16, -10.405, 19.543], [-2.097, -8.409, 20.652], [0.223, -9.948, 16.989], [-3.712, -7.303, 19.258], [-3.9, -5.494, 20.682], [-0.744, -6.971, 16.94], [-5.772, -4.191, 20.399], [-6.62, -2.198, 21.088], [-4.503, -3.289, 18.49], [-2.445, -4.591, 19.113], [-2.132, -2.379, 20.258], [-1.434, -3.868, 17.077], [-4.724, -1.52, 16.392], [-0.126, -0.08, 16.891], [-3.843, -4.496, 16.379], [0.955, -3.17, 16.874], [-3.053, -7.502, 16.281], [1.599, -6.235, 16.321], [-2.069, -10.698, 16.305], [2.484, -9.054, 16.477], [0.722, -11.473, 15.047], [-5.082, -9.877, 15.568], [-1.9, -2.298, 15.124], [-7.717, -0.626, 15.121], [-1.076, -5.328, 15.066], [-6.863, -3.646, 15.057], [-0.254, -8.443, 15.0], [-5.979, -6.808, 15.2], [-1.762, -12.205, 13.502], [3.083, -10.679, 13.502], [-4.404, -3.051, 13.502], [0.44, -1.526, 13.502], [-3.523, -6.102, 13.502], [1.321, -4.577, 13.502], [-2.642, -9.154, 13.502], [2.202, -7.628, 13.502], [0.22, -9.917, 12.451], [-5.505, -8.391, 12.451], [-2.422, -0.763, 12.451], [-4.624, -11.442, 12.451], [-1.541, -3.814, 12.451], [-7.267, -2.288, 12.451], [-0.661, -6.865, 12.451], [-6.386, -5.34, 12.451], [-2.202, -10.679, 10.703], [2.642, -9.154, 10.703], [-4.844, -1.526, 10.703], [3.523, -12.205, 10.703], [-3.964, -4.577, 10.703], [0.881, -3.051, 10.703], [-3.083, -7.628, 10.703], [1.762, -6.102, 10.703], [-0.22, -8.391, 9.709], [-5.946, -6.865, 9.709], [0.661, -11.442, 9.709], [-5.065, -9.917, 9.709], [-1.982, -2.288, 9.709], [-7.707, -0.763, 9.709], [-1.101, -5.34, 9.709], [-6.826, -3.814, 9.709], [-2.642, -9.154, 7.969], [2.202, -7.628, 7.969], [-1.762, -12.205, 7.969], [3.083, -10.679, 7.969], [-4.404, -3.051, 7.969], [0.44, -1.526, 7.969], [-3.523, -6.102, 7.969], [1.321, -4.577, 7.969], [-0.661, -6.865, 7.075], [-6.386, -5.34, 7.075], [0.22, -9.917, 7.075], [-5.505, -8.391, 7.075], [-2.422, -0.763, 7.075], [-4.624, -11.442, 7.075], [-1.541, -3.814, 7.075], [-7.267, -2.288, 7.075]]}}, {"contact_thickness": "10 planes", "contact_strains": [0.0173, -0.0102], "area_A2": 129.0, "weight": 0.5, "values": {"electron_barrier_eV": 2.178, "hole_barrier_eV": 0.472, "work_function_of_slab_underside_eV": 3.988, "vacuum_level_change_on_adding_sheet_eV": 1.68, "rigid_work_of_separation_J_per_m2": 7.658, "spacing_between_outer_planes_A": 1.086}, "largest_force_eV_per_A": 0.023, "structure_from_learned_potential": {"cell_A": [[-10.57, 0.0, 0.0], [3.523, -12.205, 0.0], [0.0, 0.0, 31.261]], "symbols": ["Pt", "S", "S", "Pt", "S", "S", "Pt", "S", "S", "Pt", "S", "S", "Pt", "S", "S", "Pt", "S", "S", "Pt", "S", "S", "Pt", "S", "S", "Pt", "S", "S", "Pt", "S", "S", "Pt", "S", "S", "Pt", "S", "S", "Hf", "Hf", "Hf", "Hf", "Hf", "Hf", "Hf", "Hf", "Hf", "Hf", "Hf", "Hf", "Hf", "Hf", "Hf", "Hf", "Hf", "Hf", "Hf", "Hf", "Hf", "Hf", "Hf", "Hf", "Hf", "Hf", "Hf", "Hf", "Hf", "Hf", "Hf", "Hf", "Hf", "Hf", "Hf", "Hf", "Hf", "Hf", "Hf", "Hf", "Hf", "Hf", "Hf", "Hf", "Hf", "Hf", "Hf", "Hf", "Hf", "Hf", "Hf", "Hf", "Hf", "Hf", "Hf", "Hf", "Hf", "Hf", "Hf", "Hf", "Hf", "Hf", "Hf", "Hf", "Hf", "Hf", "Hf", "Hf", "Hf", "Hf", "Hf", "Hf", "Hf", "Hf", "Hf", "Hf", "Hf", "Hf", "Hf", "Hf"], "positions_A": [[-12.494, -10.406, 22.305], [-12.536, -8.367, 23.334], [-10.39, -9.964, 19.834], [-14.304, -7.439, 22.093], [-14.268, -5.56, 23.488], [-11.335, -6.997, 19.828], [-16.155, -4.308, 23.711], [-16.839, -2.301, 24.251], [-14.989, -3.247, 21.27], [-8.725, -10.335, 23.671], [-9.504, -8.291, 24.261], [-6.443, -10.223, 20.458], [-10.623, -7.733, 22.272], [-10.985, -5.446, 22.803], [-8.498, -7.447, 21.197], [-12.973, -4.445, 21.936], [-12.356, -2.215, 22.895], [-11.996, -3.839, 19.822], [-14.254, -1.163, 22.174], [-14.231, 0.75, 23.485], [-12.965, -0.78, 19.742], [-5.811, -10.35, 23.598], [-5.053, -8.302, 24.088], [-3.589, -9.443, 20.713], [-7.254, -7.931, 24.002], [-7.333, -5.662, 23.882], [-4.992, -6.47, 20.315], [-8.937, -5.033, 21.73], [-9.147, -3.021, 22.825], [-7.39, -4.426, 20.077], [-10.552, -1.42, 21.704], [-10.809, 0.153, 23.537], [-8.6, -1.062, 20.341], [-7.513, -1.461, 22.518], [-7.393, 0.722, 23.542], [-5.637, -0.288, 21.191], [-4.725, -1.559, 19.222], [-0.121, -0.04, 19.268], [-3.835, -4.518, 19.215], [0.926, -3.174, 19.472], [-3.052, -7.593, 19.125], [1.602, -6.172, 19.058], [-2.103, -10.737, 19.197], [2.428, -9.069, 19.232], [0.667, -11.459, 17.83], [-5.064, -9.88, 18.29], [-1.935, -2.328, 17.852], [-7.734, -0.68, 17.967], [-1.1, -5.363, 17.866], [-6.832, -3.653, 17.847], [-0.267, -8.44, 17.835], [-5.984, -6.834, 18.024], [-1.762, -12.205, 16.332], [3.083, -10.679, 16.332], [-4.404, -3.051, 16.332], [0.44, -1.526, 16.332], [-3.523, -6.102, 16.332], [1.321, -4.577, 16.332], [-2.642, -9.154, 16.332], [2.202, -7.628, 16.332], [0.22, -9.917, 15.222], [-5.505, -8.391, 15.222], [-2.422, -0.763, 15.222], [-4.624, -11.442, 15.222], [-1.541, -3.814, 15.222], [-7.267, -2.288, 15.222], [-0.661, -6.865, 15.222], [-6.386, -5.34, 15.222], [-2.202, -10.679, 13.447], [2.642, -9.154, 13.447], [-4.844, -1.526, 13.447], [3.523, -12.205, 13.447], [-3.964, -4.577, 13.447], [0.881, -3.051, 13.447], [-3.083, -7.628, 13.447], [1.762, -6.102, 13.447], [-0.22, -8.391, 12.454], [-5.946, -6.865, 12.454], [0.661, -11.442, 12.454], [-5.065, -9.917, 12.454], [-1.982, -2.288, 12.454], [-7.707, -0.763, 12.454], [-1.101, -5.34, 12.454], [-6.826, -3.814, 12.454], [-2.642, -9.154, 10.66], [2.202, -7.628, 10.66], [-1.762, -12.205, 10.66], [3.083, -10.679, 10.66], [-4.404, -3.051, 10.66], [0.44, -1.526, 10.66], [-3.523, -6.102, 10.66], [1.321, -4.577, 10.66], [-0.661, -6.865, 9.665], [-6.386, -5.34, 9.665], [0.22, -9.917, 9.665], [-5.505, -8.391, 9.665], [-2.422, -0.763, 9.665], [-4.624, -11.442, 9.665], [-1.541, -3.814, 9.665], [-7.267, -2.288, 9.665], [-3.083, -7.628, 7.916], [1.762, -6.102, 7.916], [-2.202, -10.679, 7.916], [2.642, -9.154, 7.916], [-4.844, -1.526, 7.916], [3.523, -12.205, 7.916], [-3.964, -4.577, 7.916], [0.881, -3.051, 7.916], [-1.101, -5.34, 7.0], [-6.826, -3.814, 7.0], [-0.22, -8.391, 7.0], [-5.946, -6.865, 7.0], [0.661, -11.442, 7.0], [-5.065, -9.917, 7.0], [-1.982, -2.288, 7.0], [-7.707, -0.763, 7.0]]}, "structure_after_dft": {"cell_A": [[-10.57, 0.0, 0.0], [3.523, -12.205, 0.0], [0.0, 0.0, 31.261]], "symbols": ["Pt", "S", "S", "Pt", "S", "S", "Pt", "S", "S", "Pt", "S", "S", "Pt", "S", "S", "Pt", "S", "S", "Pt", "S", "S", "Pt", "S", "S", "Pt", "S", "S", "Pt", "S", "S", "Pt", "S", "S", "Pt", "S", "S", "Hf", "Hf", "Hf", "Hf", "Hf", "Hf", "Hf", "Hf", "Hf", "Hf", "Hf", "Hf", "Hf", "Hf", "Hf", "Hf", "Hf", "Hf", "Hf", "Hf", "Hf", "Hf", "Hf", "Hf", "Hf", "Hf", "Hf", "Hf", "Hf", "Hf", "Hf", "Hf", "Hf", "Hf", "Hf", "Hf", "Hf", "Hf", "Hf", "Hf", "Hf", "Hf", "Hf", "Hf", "Hf", "Hf", "Hf", "Hf", "Hf", "Hf", "Hf", "Hf", "Hf", "Hf", "Hf", "Hf", "Hf", "Hf", "Hf", "Hf", "Hf", "Hf", "Hf", "Hf", "Hf", "Hf", "Hf", "Hf", "Hf", "Hf", "Hf", "Hf", "Hf", "Hf", "Hf", "Hf", "Hf", "Hf", "Hf", "Hf"], "positions_A": [[-12.735, -10.421, 22.305], [-12.671, -8.424, 23.417], [-10.342, -9.955, 19.758], [-14.29, -7.32, 22.026], [-14.463, -5.505, 23.441], [-11.304, -6.969, 19.695], [-16.337, -4.206, 23.171], [-17.181, -2.208, 23.846], [-15.069, -3.304, 21.251], [-9.119, -10.148, 23.55], [-9.423, -8.221, 24.676], [-6.403, -10.173, 20.55], [-10.581, -7.924, 22.69], [-11.046, -5.645, 22.741], [-8.548, -7.603, 21.248], [-13.015, -4.601, 21.867], [-12.701, -2.394, 23.023], [-11.996, -3.871, 19.835], [-14.444, -1.217, 22.135], [-14.474, 0.731, 23.43], [-13.01, -0.78, 19.77], [-6.036, -10.183, 23.523], [-5.136, -8.161, 23.867], [-3.566, -9.397, 20.585], [-7.346, -7.736, 24.058], [-7.468, -5.462, 23.967], [-5.042, -6.447, 20.242], [-8.974, -5.259, 21.696], [-9.45, -3.107, 22.265], [-7.411, -4.45, 20.044], [-10.832, -1.288, 22.212], [-11.109, 0.4, 23.662], [-8.471, -0.982, 20.143], [-8.118, -1.222, 22.49], [-7.672, 0.792, 23.52], [-5.648, -0.189, 21.011], [-4.721, -1.532, 19.161], [-0.13, -0.081, 19.644], [-3.838, -4.513, 19.146], [0.965, -3.168, 19.63], [-3.042, -7.511, 19.061], [1.605, -6.237, 19.089], [-2.059, -10.705, 19.089], [2.486, -9.061, 19.246], [0.722, -11.478, 17.809], [-5.077, -9.897, 18.325], [-1.904, -2.302, 17.882], [-7.706, -0.656, 17.867], [-1.076, -5.334, 17.817], [-6.86, -3.673, 17.812], [-0.25, -8.45, 17.761], [-5.975, -6.828, 17.948], [-1.762, -12.205, 16.29], [3.083, -10.679, 16.29], [-4.404, -3.051, 16.29], [0.44, -1.526, 16.29], [-3.523, -6.102, 16.29], [1.321, -4.577, 16.29], [-2.642, -9.154, 16.29], [2.202, -7.628, 16.29], [0.22, -9.917, 15.214], [-5.505, -8.391, 15.214], [-2.422, -0.763, 15.214], [-4.624, -11.442, 15.214], [-1.541, -3.814, 15.214], [-7.267, -2.288, 15.214], [-0.661, -6.865, 15.214], [-6.386, -5.34, 15.214], [-2.202, -10.679, 13.46], [2.642, -9.154, 13.46], [-4.844, -1.526, 13.46], [3.523, -12.205, 13.46], [-3.964, -4.577, 13.46], [0.881, -3.051, 13.46], [-3.083, -7.628, 13.46], [1.762, -6.102, 13.46], [-0.22, -8.391, 12.479], [-5.946, -6.865, 12.479], [0.661, -11.442, 12.479], [-5.065, -9.917, 12.479], [-1.982, -2.288, 12.479], [-7.707, -0.763, 12.479], [-1.101, -5.34, 12.479], [-6.826, -3.814, 12.479], [-2.642, -9.154, 10.678], [2.202, -7.628, 10.678], [-1.762, -12.205, 10.678], [3.083, -10.679, 10.678], [-4.404, -3.051, 10.678], [0.44, -1.526, 10.678], [-3.523, -6.102, 10.678], [1.321, -4.577, 10.678], [-0.661, -6.865, 9.711], [-6.386, -5.34, 9.711], [0.22, -9.917, 9.711], [-5.505, -8.391, 9.711], [-2.422, -0.763, 9.711], [-4.624, -11.442, 9.711], [-1.541, -3.814, 9.711], [-7.267, -2.288, 9.711], [-3.083, -7.628, 7.965], [1.762, -6.102, 7.965], [-2.202, -10.679, 7.965], [2.642, -9.154, 7.965], [-4.844, -1.526, 7.965], [3.523, -12.205, 7.965], [-3.964, -4.577, 7.965], [0.881, -3.051, 7.965], [-1.101, -5.34, 7.086], [-6.826, -3.814, 7.086], [-0.22, -8.391, 7.086], [-5.946, -6.865, 7.086], [0.661, -11.442, 7.086], [-5.065, -9.917, 7.086], [-1.982, -2.288, 7.086], [-7.707, -0.763, 7.086]]}}], "notes_on_the_results": {"notes": ["in the first cell, the contact's top atoms have rearranged, by up to 0.43 Å over the learned potential's relaxation and DFT's, while the slab's underside was held flat, so the barriers and the step in the vacuum level include any change that this makes in the contact", "in the first cell, the atoms of the sheet's lowest plane lie from 0.45 to 2.00 Å over the contact's top plane, and the barriers are means over places that differ by up to 1.06 eV", "in the second cell, the contact's top atoms have rearranged, by up to 0.42 Å over the learned potential's relaxation and DFT's, while the slab's underside was held flat, so the barriers and the step in the vacuum level include any change that this makes in the contact", "in the second cell, the atoms of the sheet's lowest plane lie from 0.44 to 1.99 Å over the contact's top plane, and the barriers are means over places that differ by up to 1.07 eV", "a bond in the sheet has changed by over 10%, so the barriers only say where the free sheet's edges would lie"]}, "run_times": ["starting structure from the learned potential PET-MAD, 2 runs (100 to 116 atoms): 103 to 123 s each on 16 vCPUs (AMD EPYC).", "r²SCAN+rVV10 relaxation in our DFT code, 3 runs (100 to 116 atoms): 2,727 to 4,469 s each on 60 vCPUs (AMD EPYC, Intel Xeon).", "r²SCAN+rVV10 single point in our DFT code, 2 runs (100 to 116 atoms): 285 to 419 s each on 60 vCPUs (Intel Xeon).", "r²SCAN+rVV10 single points on the whole and its two parts in our DFT code, 2 runs (100 to 116 atoms): 466 to 633 s each on 60 vCPUs (Intel Xeon)."]}